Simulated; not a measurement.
{"series": "Scattering at W(100), with an ordered layer", "what_changes": "the layer", "about": "These values are gathered from the members' own records, and the series may have further members that aren't given here. A pair of members is compared in the methods that have both. The methods disagree on it if two put it in opposite orders, each by more than any stated margin, and it's otherwise too close to tell if one is within that margin. Signs are counted likewise. A percentage is null where the mean size is within the margin. Agreement between methods doesn't show that they're right.", "quantities": [{"quantity": "drift_lost", "methods_and_checks": [{"for": ["flat and bare"], "about": "Plane-wave PAW DFT in the DFT code gave the probabilities with which the face reflects each Bloch state at the Fermi level of a half-infinite crystal into each other one. Boltzmann's equation then gave what that costs a current along the face, with the crystal's own band velocities and one mean free path for all states. Nothing is fitted. Each face is flat, and was relaxed in r²SCAN in its smallest repeat. All methods share those structures. Faces and their endings were chosen by their geometry, and not by their energies. drift_lost is 0 for a face that keeps every electron's velocity along it, and 1 for a diffuse one, and it passes 1 where electrons are turned back. One minus it is the specularity that gives a thick film the same resistivity under Fuchs' boundary condition on this crystal's own Fermi surface. That isn't the one that the free-electron formula would fit, nor the share that keeps its wavevector. The added resistivity times the thickness is for one such face on a film that is much thicker than the mean free path, and doesn't depend on that path. Both are means over the current's directions in the face, unless one is named. A point defect's cross-section is the rise in drift_lost over the flat bare face's, times the area for each defect. The atoms are frozen. Left out are roughness on scales beyond the cell, any conduction by surface states or by a covering layer itself, collisions while an electron lingers at the face, and a thin film's own quantised bands. This method missed its lab check. The main method differed from 14 measured rises in resistivity of thin single-crystal films, of 6 elemental metals, by a factor of 1.8 on average (all too low), with a guessed roughness or cover and the other face diffuse. In the one magnet it was over fourfold too low. It differed from 12 measured effects of covering or roughening a face by a factor of 2.0 on average, and on differences between one metal's covers did hardly better than predicting none. Nearly all of those measurements are from one laboratory. No compound has a firm check. Earlier calculations of scattering at faces missed too. For adsorbates in eight small cells, a cutoff of 570 eV, a thicker slab and a denser self-consistent mesh each moved drift_lost by at most 1.5%, four times the summed k-points by at most 3% (but one bare face's by 7%), and a deeper and finer relaxation by at most 6%. Cells 1.5 times as wide moved it by at most 3% for four rough faces and by +13% for an oxidised one, and raised four lone adsorbates' cross-sections by 0 to 23%. A smearing of 0.2 eV can itself change a face's reflections. Quantum wave packets, in tight-binding models fitted to DFT, were run on wide unrelaxed films 4 to 10 nm thick, with a lifetime of 15 fs. Their rise over the bulk's resistivity was the following multiple of this model's for the same finite film: 1.07 to 1.4 for rough Cu(111) and Cu(100), 1.4 to 1.6 for rough Rh(111), 1.6 to 2.4 for rough Mo(100), 0.8 to 0.9 for flat Cu(111), 1.2 to 1.3 for flat Rh(111), and 1.6 to 1.9 for flat Mo(100). On flat Cu(100) they gave a rise of 2 to 4%, where this model gives under 0.5%."}, {"for": ["an ordered layer of H, with one on each of the face's smallest repeats", "an ordered layer of O, with one on each of the face's smallest repeats"], "about": "Plane-wave PAW DFT in the DFT code gave the probabilities with which the face reflects each Bloch state at the Fermi level of a half-infinite crystal into each other one. Boltzmann's equation then gave what that costs a current along the face, with the crystal's own band velocities and one mean free path for all states. Nothing is fitted. Structures were relaxed in r²SCAN (with rVV10 under a sheet), in cells about 1 nm wide, but for steps and ordered layers. A learned potential first relaxed any defects and roughness, and annealed or melted any cover that was laid at random, which may have ordered. All methods share those structures. Faces and their endings were chosen by their geometry, and not by their energies. drift_lost is 0 for a face that keeps every electron's velocity along it, and 1 for a diffuse one, and it passes 1 where electrons are turned back. One minus it is the specularity that gives a thick film the same resistivity under Fuchs' boundary condition on this crystal's own Fermi surface. That isn't the one that the free-electron formula would fit, nor the share that keeps its wavevector. The added resistivity times the thickness is for one such face on a film that is much thicker than the mean free path, and doesn't depend on that path. Both are means over the current's directions in the face, unless one is named. A point defect's cross-section is the rise in drift_lost over the flat bare face's, times the area for each defect. The atoms are frozen. Left out are roughness on scales beyond the cell, any conduction by surface states or by a covering layer itself, collisions while an electron lingers at the face, and a thin film's own quantised bands. This method missed its lab check. The main method differed from 14 measured rises in resistivity of thin single-crystal films, of 6 elemental metals, by a factor of 1.8 on average (all too low), with a guessed roughness or cover and the other face diffuse. In the one magnet it was over fourfold too low. It differed from 12 measured effects of covering or roughening a face by a factor of 2.0 on average, and on differences between one metal's covers did hardly better than predicting none. Nearly all of those measurements are from one laboratory. No compound has a firm check. Earlier calculations of scattering at faces missed too. For adsorbates in eight small cells, a cutoff of 570 eV, a thicker slab and a denser self-consistent mesh each moved drift_lost by at most 1.5%, four times the summed k-points by at most 3% (but one bare face's by 7%), and a deeper and finer relaxation by at most 6%. Cells 1.5 times as wide moved it by at most 3% for four rough faces and by +13% for an oxidised one, and raised four lone adsorbates' cross-sections by 0 to 23%. A smearing of 0.2 eV can itself change a face's reflections. Quantum wave packets, in tight-binding models fitted to DFT, were run on wide unrelaxed films 4 to 10 nm thick, with a lifetime of 15 fs. Their rise over the bulk's resistivity was the following multiple of this model's for the same finite film: 1.07 to 1.4 for rough Cu(111) and Cu(100), 1.4 to 1.6 for rough Rh(111), 1.6 to 2.4 for rough Mo(100), 0.8 to 0.9 for flat Cu(111), 1.2 to 1.3 for flat Rh(111), and 1.6 to 1.9 for flat Mo(100). On flat Cu(100) they gave a rise of 2 to 4%, where this model gives under 0.5%."}], "members": [{"member": "flat and bare", "note": "In this cell the flat bare face is unreconstructed, though in a wider one it reconstructs, and its drift_lost in r²SCAN is then 0.43 at the Fermi level.", "r²SCAN": 0.671, "PBEsol": 0.64, "LAK": 0.666, "PBEsol+SOC": 0.659}, {"member": "an ordered layer of H, with one on each of the face's smallest repeats", "note": "It has one in each 10.0 Å². In this cell the flat bare face is unreconstructed, though in a wider one it reconstructs, and its drift_lost in r²SCAN is then 0.43 at the Fermi level. The layer's amount and order were imposed, and its stability wasn't tested. The layer was given the face's own period, so it can change no wavevector along it, as one with a moiré or with disorder could.", "r²SCAN": 0.772, "PBEsol": 0.761, "LAK": 0.736, "PBEsol+SOC": 0.731}, {"member": "an ordered layer of O, with one on each of the face's smallest repeats", "note": "It has one in each 10.0 Å². In this cell the flat bare face is unreconstructed, though in a wider one it reconstructs, and its drift_lost in r²SCAN is then 0.43 at the Fermi level. The layer's amount and order were imposed, and its stability wasn't tested. The layer was given the face's own period, so it can change no wavevector along it, as one with a moiré or with disorder could.", "r²SCAN": 0.311, "PBEsol": 0.324, "LAK": 0.284, "PBEsol+SOC": 0.319}], "agreement": {"margin": 0.02, "all methods": {"on_each_member's_sign": {"agree": 3, "disagree": 0}, "on_each_pair's_order": {"agree": 3, "disagree": 0}}, "PBEsol against r²SCAN": {"on_each_member's_sign": {"agree": 3, "disagree": 0}, "on_each_pair's_order": {"agree": 3, "disagree": 0}, "mean_difference": -0.00967, "mean_absolute_difference_as_percent_of_the_mean_size": 3.1, "mean_absolute_difference_in_changes_between_members_as_percent_of_their_mean_size": 9.5}, "LAK against r²SCAN": {"on_each_member's_sign": {"agree": 3, "disagree": 0}, "on_each_pair's_order": {"agree": 3, "disagree": 0}, "mean_difference": -0.0227, "mean_absolute_difference_as_percent_of_the_mean_size": 3.9, "mean_absolute_difference_in_changes_between_members_as_percent_of_their_mean_size": 6.7}, "PBEsol+SOC against r²SCAN": {"on_each_member's_sign": {"agree": 3, "disagree": 0}, "on_each_pair's_order": {"agree": 3, "disagree": 0}, "mean_difference": -0.015, "mean_absolute_difference_as_percent_of_the_mean_size": 3.5, "mean_absolute_difference_in_changes_between_members_as_percent_of_their_mean_size": 10.6}}}]}